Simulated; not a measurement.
{"formula": "Sr4Rh3Zn", "space_group": "Pmm2", "property": "plasma frequency and Fermi velocity", "method": {"name": "r²SCAN", "program": "The DFT code and BoltzTraP2 26.3.1", "known_error": "In our tests on 28 metals, its plasma frequencies missed the measured ones by 13% in the median and were mostly too high, most of all in the magnets Fe and FeSn, at 1.7 and 2.6 times the measured."}, "notes": ["BoltzTraP2 interpolated the bands from 600 irreducible k-points. The sums over the Fermi surface are at 300 K, without spin–orbit coupling. The plasma frequency is Drude's, unscreened. All electrons are taken to have one mean free path λ, which isn't calculated. Correlations that make electrons heavier are left out.", "These are the figures of the magnetic order that is given, and can change much with that order."], "caution": "The crystal's structure or ground state is in some doubt; see the notes after the results.", "structure": {"cell": {"a": 4.489, "b": 4.609, "c": 10.796}, "sites": [["Sr", "1a", 0, 0, 0], ["Sr", "1b", 0, 0.5, 0.4969], ["Sr", "1c", 0.5, 0, 0.2952], ["Sr", "1d", 0.5, 0.5, 0.7734], ["Rh", "1a", 0, 0, 0.6824], ["Rh", "1b", 0, 0.5, 0.1883], ["Rh", "1c", 0.5, 0, 0.5959], ["Zn", "1d", 0.5, 0.5, 0.0928]], "relaxed_in": "r²SCAN", "starting_structure": "a calculated one from the Alexandria database"}, "values": {"plasma_frequency_eV": 2.4, "rms_fermi_velocity_1e5_m_per_s": 3.57, "resistivity_times_mean_free_path_1e-16_ohm_m2": 32.2, "lowest_plasma_frequency_eV": 1.27, "highest_plasma_frequency_eV": 3.25, "resistivity_times_mean_free_path_along_best_axis_1e-16_ohm_m2": 18.9, "resistivity_times_mean_free_path_along_worst_axis_1e-16_ohm_m2": 101}, "ground_state": {"method": "r²SCAN", "program": "dft", "energy_above_hull_meV_per_atom": 34, "magnetic_order": "antiferromagnetic", "kind_of_order_is_decided_in_this_method": false}, "notes_on_the_results": {"notes": ["The plasma frequency is 3.25 eV along a, 2.27 along b and 1.27 along c, with a root mean square of 2.40. On their own k-mesh, these sums have 0.48 states per eV and atom at the Fermi level.", "The resistivity times λ is 18.9 × 10⁻¹⁶ Ω m² along a, 33.2 along b and 101 along c, with a harmonic mean of 32.2.", "The remaining notes are on the crystal's structure and ground state.", "The magnetic order is undecided, since the lowest states are too close to rank with confidence. DFT often gives a metal weak moments that the real one lacks, so this one's may not be real.", "The ground state leaves out spin–orbit coupling, which is strong on Rh, and can change or remove the moments, and with them the order and any gap."]}, "run_times": {"this_property": ["r²SCAN single point with band energies, 8 runs (16 atoms, 216 k-points, spin-polarised): from 42 s (bands at 45 k-points) to 3.4 min (bands at 320 k-points) on 16 vCPUs (AMD EPYC), summing to 16 min.", "BoltzTraP2, band interpolation and Boltzmann transport, 4 runs (16 atoms): from 3 s (16 bands, 45 irreducible k-points) to 7 s (18 bands, 600 irreducible k-points) on 4 vCPUs (AMD EPYC), summing to 17 s.", "Together these used 4.3 vCPU-hours."]}}